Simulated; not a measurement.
{"fragment": "RuCl2(CO)3", "formula": "RuC3O3Cl2", "covered_by": "Si*, 12 in the cell, or 11.8 a nm²", "face": "Ru(0001)", "about": "Part of a network of reactions for the thermal atomic layer deposition of Ru on itself. The slab was cut from the crystal at rev-vdW-DF2's lattice (a = 2.711, c = 4.276 Å), and is 6.4 Å thick, with its lowest 50% of atoms held. In rev-vdW-DF2's tests of this slab with Cl, CO and an adatom, a finer k-mesh than the energies' moved an energy of adsorption by up to 0.01 eV (0.5%), a wider cell (where the site was the same) by 0.01 eV (0.6%), and more held layers by 0.07 eV (3.3%), where the percentages are of those energies' mean size.", "method": "Plane-wave PAW DFT in our DFT code. rev-vdW-DF2 made the structures and vibrations, from starts that learned potentials proposed, and r²SCAN+rVV10, optB88-vdW and RPBE are single points on those structures. optB88-vdW is close kin to rev-vdW-DF2, so their agreement shows little. RPBE has no dispersion, so it binds large fragments too weakly, to the slab and to each other. A star marks what is adsorbed. Energies are electronic, with no zero-point energy unless they say so. PET-MAD ran with D3 dispersion. The slab is Ru64, with its lowest 32 atoms held, in a cell of 1.02 nm² by 27.5 Å, with a dipole correction. Its k-mesh is 2×2 shifted for structures and 3×3 shifted for energies, which are extrapolated from a Gaussian smearing of 0.2 eV. Each energy had a search for lower electronic states. rev-vdW-DF2's also tested for a magnet, and the other methods have spin only where it found one. In a bond or a structure the slab's atoms are marked (s) and the layer's (l), and z is from the slab's highest atom under the layer alone. Atoms count as bonded within 1.22 times the sum of their covalent radii plus 0.1 Å, and hollows of different stacking aren't told apart. Wavenumbers are with the slab held still, so by the reduced mass the stretch of a bond to one of its atoms is too low, by up to about half where that atom is much the lighter. The layer is held still too, so the stretch of a heavy atom's bond to one of its light atoms can be several times too low. The layer serves as the surface. Its atoms stay near their places in the lowest arrangement found in which all touch the slab, and none of the slab's moves by over about 1.8 Å. Each energy is taken against that layer alone. Whatever the equation names is added to the whole layer. Whether such a layer would form, or last at a process's temperature, isn't tested here.", "the_layer_alone_in_rev-vdW-DF2": {"copies_by_their_bonds": {"Si to 3 Ru": 12}, "contacts_of_bonding_length_between_copies": {"Si–Si": 16}}, "known_errors": ["Against 9 binding energies of H, O and small molecules on Ru, Rh and Ir, derived from measurements, the mean absolute error was 0.33 eV (29% of the mean size) in rev-vdW-DF2, 0.49 (43%) in r²SCAN+rVV10, 0.33 (29%) in optB88-vdW and 0.29 (25%) in RPBE. In rev-vdW-DF2, all of them were too strong. RPBE's error is mostly that of NH₃ and two alkanes, which it binds too weakly or not at all. In rev-vdW-DF2, 7 differences between them of over 0.2 eV (0.61 on average) were 25% off, and 100% had the right sign. So rev-vdW-DF2 missed our pass mark (0.2 eV and 25%, with differences under 50% off and 85% right in sign). Trends between faces are barely tested. No measured case had a halogen, a precursor or a large ligand, or was on Mo or a compound.", "In all 26 whole reactions that were checked against tabulated enthalpies (of metal halides, carbonyls and RuO₄), all four methods put the way from the gaseous precursor to the film too far uphill, by a mean 1.6 to 1.9 eV a molecule (47% to 57% of the mean size). Their spread doesn't show this error, and how it's shared among the steps is unknown.", "That check is of clean faces. Among spectators only two values were checked, water's binding among O on Ru and CO's barrier to burning among O on Rh (with 0.44 of a layer, against the measured 0.5), and the mean absolute error was 0.18 eV (20% of the mean size) in rev-vdW-DF2, 0.33 (37%) in r²SCAN+rVV10, 0.18 (21%) in optB88-vdW and 0.27 (30%) in RPBE. These are too few for a pass.", "A lower arrangement may exist. A fragment that is no step's reactant has seldom had such a start.", "Of 161 random states and tops on covered faces, a search twice as long from another seed found one lower by over 0.1 eV for 29 (18%), by 1.12 eV at most, and only a higher one for 25. It found one for 1 of the 2 that had none.", "In 14 random cases with no spin in the narrower cells, VASP's r²SCAN+rVV10 gave the saddles' heights over their two ends within 0.008 eV of this program's on average (1.0% of their mean size), and 0.04 eV at worst."], "search": "The learned potential PET-MAD relaxed 112 starts, and then 96 changes to the lowest. The starts brought the free molecule down onto the layer, and as that could bond its centre to the surface, 72 more were docked. Another learned potential relaxed the lowest again, with more starts. DFT relaxed 6 of the proposed structures.", "reaction": "RuCl2(CO)3(g) → RuCl2(CO)3*", "its_energy_eV": {"covered": {"rev-vdW-DF2": -3.5, "r²SCAN+rVV10": -4.06, "optB88-vdW": -3.46, "RPBE": -1.92, "range": "2.14 eV, 66% of their mean size (0.60 eV without RPBE)", "signs": "agree"}, "clean": {"rev-vdW-DF2": -4.84, "r²SCAN+rVV10": -5.38, "optB88-vdW": -4.75, "RPBE": -2.7}}, "rise_from_the_clean_face_eV": {"rev-vdW-DF2": 1.33, "r²SCAN+rVV10": 1.31, "optB88-vdW": 1.28, "RPBE": 0.78, "range": "0.55 eV, 47% of their mean size (0.05 eV without RPBE)", "signs": "agree"}, "in_rev-vdW-DF2": {"bonded": "Ru to 1 Si; C to 1 Si; Cl to 1 Si (×2)", "bonded_on_the_clean_face": "Ru to 3 Ru; C to 1 Ru (×2); Cl to 2 Ru (×2)", "bonds_to_the_slab_Å": {"Ru1–Si(l)": [2.5], "C4–Si(l)": [2.05], "Cl8–Si(l)": [2.14], "Cl9–Si(l)": [2.15]}, "own_bonds_Å": {"Ru1–C2": 1.94, "C2–O3": 1.15, "Ru1–C4": 2.0, "C4–O5": 1.19, "Ru1–C6": 1.84, "C6–O7": 1.16, "Ru1–Cl8": 2.69, "Ru1–Cl9": 2.75}, "bader_charge_e": -1.72, "bader_charges_e": {"Ru1": 0.62, "C2": 0.96, "O3": -1.09, "C4": 0.43, "O5": -1.08, "C6": 0.95, "O7": -1.11, "Cl8": -0.69, "Cl9": -0.7}, "work_function_eV": {"the_layer_alone": 5.14, "with_it": 5.24}, "structure_Å": "Ru1 0.00 0.00 3.75; C2 -0.06 -0.52 5.62; O3 -0.03 -0.72 6.75; C4 1.71 -0.97 3.41; O5 2.64 -1.29 4.09; C6 0.87 1.55 4.23; O7 1.45 2.48 4.60; Cl8 -1.06 -2.45 3.42; Cl9 -2.65 0.70 3.45; Si(l) 0.11 0.90 1.42; Si(l) 1.61 -1.46 1.42; Si(l) -1.22 -2.79 1.31; Si(l) -2.63 0.80 1.31"}, "doubts": ["Some of these results are doubtful; see the notes after them."], "notes_on_the_results": {"doubts": ["RuCl2(CO)3* moves distant atoms of the slab or the layer by up to 0.45 Å, so its energy may include a change of the face itself.", "In rev-vdW-DF2 2 of 6 starts of RuCl2(CO)3* didn't stay as they were. The lowest of those became RuCl(CO)3* + Cl*, 0.07 eV below the given state, which may be short-lived.", "On PET-MAD 26 of 112 starts of RuCl2(CO)3* broke up, so it may split as it lands. Its state is only the lowest that stayed whole.", "In rev-vdW-DF2 1 of 5 starts of RuCl2(CO)3* on the clean face didn't stay as they were. The lowest of those became RuCl(CO)3* + Cl*, 0.22 eV below the given state, which may be short-lived.", "On PET-MAD 61 of 112 starts of RuCl2(CO)3* on the clean face broke up, so it may split as it lands. Its state is only the lowest that stayed whole."]}, "run_times": ["a search for a fragment's layers with the learned potential PET-MAD (86 atoms): 1,168 s on 16 vCPUs (AMD EPYC).", "anneals by molecular dynamics, and relaxations with a learned potential, and not DFT (76 atoms): 113 s on one shared H100.", "relaxations with a learned potential, and not DFT, 2 runs (76 to 85 atoms): 2 to 32 s each on one shared H100.", "rev-vdW-DF2 relaxation of a slab in our DFT code, 11 runs (76 to 85 atoms): 38 to 686 s each on 16 vCPUs (AMD EPYC, Intel Xeon).", "rev-vdW-DF2 single point on a slab in our DFT code, with a search for lower electronic states, 4 runs (76 to 85 atoms): 19 to 352 s each on 16 vCPUs (AMD EPYC).", "a search for a fragment's poses with the learned potential PET-MAD (85 atoms): 1,937 s on 16 vCPUs (Intel Xeon).", "r²SCAN+rVV10 single point on a slab in our DFT code, with a search for lower electronic states, 2 runs (76 to 85 atoms): 148 to 226 s each on 16 vCPUs (AMD EPYC).", "optB88-vdW single point on a slab in our DFT code, with a search for lower electronic states, 2 runs (76 to 85 atoms): 53 to 72 s each on 16 vCPUs (AMD EPYC, Intel Xeon).", "RPBE single point on a slab in our DFT code, with a search for lower electronic states, 2 runs (76 to 85 atoms): 36 to 69 s each on 16 vCPUs (AMD EPYC).", "rev-vdW-DF2 force constants of an adsorbate by finite differences in our DFT code, 2 runs (85 atoms): 631 to 752 s each on 16 vCPUs (AMD EPYC, Intel Xeon)."]}